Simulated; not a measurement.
{"series": "Permittivity and gap: anatase TiO₂ with n times 1 Al for Ti and 1 Ta for Ti, in the lowest arrangement found, stress-free", "what_changes": "the share", "about": "These values are gathered from the members' own records, and the series may have further members that aren't given here. A pair of members is compared in the methods that have both. The methods disagree on it if two put it in opposite orders, each by more than any stated margin, and it's otherwise too close to tell if one is within that margin. Signs are counted likewise. A percentage is null where the mean size is within the margin. Agreement between methods doesn't show that they're right.", "quantities": [{"quantity": "1000 over the mean static permittivity", "methods_and_checks": [{"for": ["n = 0"], "about": "DFT in VASP at 0 K, in small ordered cells, from structures that the learned potential PET-MAD proposed. Each functional has its own relaxations. A ferroelectric cell's permittivity is that of one frozen domain. So a dopant or strain that makes it more polar can lower it here, and yet raise it at room temperature, by bringing the Curie point nearer. No such permittivity has a check against measurements. Of the checks against measurements that bear on such cells, r²SCAN+rVV10 passed 1 and missed 2, as the members' records say."}, {"for": ["n = 1 in 16 formula units, Ti₁₄AlTaO₃₂", "n = 1 in 8 formula units, Ti₆AlTaO₁₆", "n = 2 in 8 formula units, Ti₄Al₂Ta₂O₁₆", "n = 4 in 8 formula units, Al₄Ta₄O₁₆"], "about": "DFT in VASP at 0 K, in small ordered cells, from structures that the learned potential PET-MAD proposed. Each functional has its own relaxations. A ferroelectric cell's permittivity is that of one frozen domain. So a dopant or strain that makes it more polar can lower it here, and yet raise it at room temperature, by bringing the Curie point nearer. No such permittivity has a check against measurements. Of the checks against measurements that bear on such cells, r²SCAN+rVV10 passed 1 and missed 3, as the members' records say. It missed the check of changes with doping and alloying. A doped cell is one arrangement in one shape of cell, either of which can decide the sign of a change."}], "members": [{"member": "n = 0", "r²SCAN+rVV10": 21.0, "PBEsol": 19.3, "LDA": 22.4}, {"member": "n = 1 in 16 formula units, Ti₁₄AlTaO₃₂", "note": "As the cell repeats, its added Al and Ta atoms form endless rows of sites under 4 Å apart.", "r²SCAN+rVV10": 24.4, "PBEsol": 22.4, "LDA": 25.9}, {"member": "n = 1 in 8 formula units, Ti₆AlTaO₁₆", "note": "As the cell repeats, its added Al and Ta atoms form endless sheets of sites under 4 Å apart.", "r²SCAN+rVV10": 27.5, "PBEsol": 25.3, "LDA": 28.9}, {"member": "n = 2 in 8 formula units, Ti₄Al₂Ta₂O₁₆", "note": "As the cell repeats, its added Ta and Al atoms form endless sheets of sites under 4 Å apart.", "r²SCAN+rVV10": 37.3, "PBEsol": 34.7, "LDA": 38.5}, {"member": "n = 4 in 8 formula units, Al₄Ta₄O₁₆", "note": "As the cell repeats, its added Al and Ta atoms form an endless network of sites under 4 Å apart.", "r²SCAN+rVV10": 75.9, "PBEsol": 73.7, "LDA": 76.4}], "agreement": {"margin": 0.7, "all methods": {"on_each_member's_sign": {"agree": 5, "disagree": 0}, "on_each_pair's_order": {"agree": 10, "disagree": 0}}, "PBEsol against r²SCAN+rVV10": {"on_each_member's_sign": {"agree": 5, "disagree": 0}, "on_each_pair's_order": {"agree": 10, "disagree": 0}, "mean_difference": -2.14, "mean_absolute_difference_as_percent_of_the_mean_size": 5.7, "mean_absolute_difference_in_changes_between_members_as_percent_of_their_mean_size": 1.6}, "LDA against r²SCAN+rVV10": {"on_each_member's_sign": {"agree": 5, "disagree": 0}, "on_each_pair's_order": {"agree": 10, "disagree": 0}, "mean_difference": 1.2, "mean_absolute_difference_as_percent_of_the_mean_size": 3.2, "mean_absolute_difference_in_changes_between_members_as_percent_of_their_mean_size": 1.8}}}, {"quantity": "the permittivity between fields of ±1 MV/cm along the most polarisable axis", "methods_and_checks": [{"for": ["n = 0"], "about": "DFT in VASP at 0 K, in small ordered cells, from structures that the learned potential PET-MAD proposed. Each functional has its own relaxations. Of the checks against measurements that bear on such cells, r²SCAN+rVV10 passed none and missed 1, as the members' records say."}, {"for": ["n = 1 in 16 formula units, Ti₁₄AlTaO₃₂", "n = 1 in 8 formula units, Ti₆AlTaO₁₆", "n = 2 in 8 formula units, Ti₄Al₂Ta₂O₁₆", "n = 4 in 8 formula units, Al₄Ta₄O₁₆"], "about": "DFT in VASP at 0 K, in small ordered cells, from structures that the learned potential PET-MAD proposed. Each functional has its own relaxations. Of the checks against measurements that bear on such cells, r²SCAN+rVV10 passed none and missed 1, as the members' records say. A doped cell is one arrangement in one shape of cell, either of which can decide the sign of a change."}], "members": [{"member": "n = 0", "r²SCAN+rVV10": 57.3, "PBEsol": 62.6, "LDA": 53.1}, {"member": "n = 1 in 16 formula units, Ti₁₄AlTaO₃₂", "note": "As the cell repeats, its added Al and Ta atoms form endless rows of sites under 4 Å apart.", "r²SCAN+rVV10": 49.8, "PBEsol": 54.3, "LDA": 46.2}, {"member": "n = 1 in 8 formula units, Ti₆AlTaO₁₆", "note": "As the cell repeats, its added Al and Ta atoms form endless sheets of sites under 4 Å apart.", "r²SCAN+rVV10": 42.8, "PBEsol": 46.7, "LDA": 40.4}, {"member": "n = 2 in 8 formula units, Ti₄Al₂Ta₂O₁₆", "note": "As the cell repeats, its added Ta and Al atoms form endless sheets of sites under 4 Å apart.", "r²SCAN+rVV10": 30.4, "PBEsol": 33.1, "LDA": 29.3}, {"member": "n = 4 in 8 formula units, Al₄Ta₄O₁₆", "note": "As the cell repeats, its added Al and Ta atoms form an endless network of sites under 4 Å apart.", "r²SCAN+rVV10": 14.5, "PBEsol": 14.7, "LDA": 14.4}], "agreement": {"margin": 1.6, "all methods": {"on_each_member's_sign": {"agree": 5, "disagree": 0}, "on_each_pair's_order": {"agree": 10, "disagree": 0}}, "PBEsol against r²SCAN+rVV10": {"on_each_member's_sign": {"agree": 5, "disagree": 0}, "on_each_pair's_order": {"agree": 10, "disagree": 0}, "mean_difference": 3.32, "mean_absolute_difference_as_percent_of_the_mean_size": 8.5, "mean_absolute_difference_in_changes_between_members_as_percent_of_their_mean_size": 11.4}, "LDA against r²SCAN+rVV10": {"on_each_member's_sign": {"agree": 5, "disagree": 0}, "on_each_pair's_order": {"agree": 10, "disagree": 0}, "mean_difference": -2.28, "mean_absolute_difference_as_percent_of_the_mean_size": 5.9, "mean_absolute_difference_in_changes_between_members_as_percent_of_their_mean_size": 10.2}}}, {"quantity": "the gap, in eV", "methods_and_checks": [{"for": ["n = 0"], "about": "DFT in VASP at 0 K, in small ordered cells, from structures that the learned potential PET-MAD proposed. Each functional has its own relaxations, but for the hybrids and any G₀W₀, which are on the r²SCAN+rVV10 structures. Of the checks against measurements that bear on such cells, HSE06 passed 1 and missed none, as the members' records say."}, {"for": ["n = 1 in 16 formula units, Ti₁₄AlTaO₃₂", "n = 1 in 8 formula units, Ti₆AlTaO₁₆", "n = 2 in 8 formula units, Ti₄Al₂Ta₂O₁₆", "n = 4 in 8 formula units, Al₄Ta₄O₁₆"], "about": "DFT in VASP at 0 K, in small ordered cells, from structures that the learned potential PET-MAD proposed. Each functional has its own relaxations, but for the hybrids and any G₀W₀, which are on the r²SCAN+rVV10 structures. Of the checks against measurements that bear on such cells, HSE06 passed 1 and missed none, as the members' records say. A doped cell is one arrangement in one shape of cell, either of which can decide the sign of a change."}], "members": [{"member": "n = 0", "r²SCAN+rVV10": 2.55, "PBEsol": 2.14, "LDA": 2.11, "HSE06": 3.69, "dielectric-dependent hybrid": 3.5, "G₀W₀": 3.91}, {"member": "n = 1 in 16 formula units, Ti₁₄AlTaO₃₂", "note": "As the cell repeats, its added Al and Ta atoms form endless rows of sites under 4 Å apart.", "r²SCAN+rVV10": 2.57, "PBEsol": 2.18, "LDA": 2.15, "HSE06": 3.73, "dielectric-dependent hybrid": 3.61}, {"member": "n = 1 in 8 formula units, Ti₆AlTaO₁₆", "note": "As the cell repeats, its added Al and Ta atoms form endless sheets of sites under 4 Å apart.", "r²SCAN+rVV10": 2.52, "PBEsol": 2.14, "LDA": 2.12, "HSE06": 3.69, "dielectric-dependent hybrid": 3.64}, {"member": "n = 2 in 8 formula units, Ti₄Al₂Ta₂O₁₆", "note": "As the cell repeats, its added Ta and Al atoms form endless sheets of sites under 4 Å apart.", "r²SCAN+rVV10": 2.85, "PBEsol": 2.45, "LDA": 2.44, "HSE06": 4.03, "dielectric-dependent hybrid": 4.17}, {"member": "n = 4 in 8 formula units, Al₄Ta₄O₁₆", "note": "As the cell repeats, its added Al and Ta atoms form an endless network of sites under 4 Å apart.", "r²SCAN+rVV10": 4.46, "PBEsol": 3.9, "LDA": 3.9, "HSE06": 5.57, "dielectric-dependent hybrid": 6.28}], "agreement": {"margin": 0.02, "all methods": {"on_each_member's_sign": {"agree": 5, "disagree": 0}, "on_each_pair's_order": {"agree": 7, "disagree": 2, "too_close_to_tell": 1}}, "PBEsol against r²SCAN+rVV10": {"on_each_member's_sign": {"agree": 5, "disagree": 0}, "on_each_pair's_order": {"agree": 8, "disagree": 0, "too_close_to_tell": 2}, "mean_difference": -0.428, "mean_absolute_difference_as_percent_of_the_mean_size": 14.3, "mean_absolute_difference_in_changes_between_members_as_percent_of_their_mean_size": 9.1}, "LDA against r²SCAN+rVV10": {"on_each_member's_sign": {"agree": 5, "disagree": 0}, "on_each_pair's_order": {"agree": 8, "disagree": 0, "too_close_to_tell": 2}, "mean_difference": -0.446, "mean_absolute_difference_as_percent_of_the_mean_size": 14.9, "mean_absolute_difference_in_changes_between_members_as_percent_of_their_mean_size": 8.4}, "HSE06 against r²SCAN+rVV10": {"on_each_member's_sign": {"agree": 5, "disagree": 0}, "on_each_pair's_order": {"agree": 8, "disagree": 0, "too_close_to_tell": 2}, "mean_difference": 1.15, "mean_absolute_difference_as_percent_of_the_mean_size": 38.5, "mean_absolute_difference_in_changes_between_members_as_percent_of_their_mean_size": 4.1}, "dielectric-dependent hybrid against r²SCAN+rVV10": {"on_each_member's_sign": {"agree": 5, "disagree": 0}, "on_each_pair's_order": {"agree": 7, "disagree": 2, "too_close_to_tell": 1}, "mean_difference": 1.25, "mean_absolute_difference_as_percent_of_the_mean_size": 41.8, "mean_absolute_difference_in_changes_between_members_as_percent_of_their_mean_size": 48.3}}}]}